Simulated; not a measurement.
{"formula": "NaCrSi2O6", "space_group": "C2/c", "property": "relaxed structure and ground state", "method": {"name": "PBE0", "program": "dft", "in_general": "The crystal is relaxed with density functional theory in a plane-wave PAW code, using PBE0, a hybrid functional with a quarter of exact exchange, with spin. DFT starts from a learned potential's guess (PET-MAD or PET-OMat) where that lies near the starting structure, and from the starting structure too where the guess goes far. A few collinear magnetic orders are tried wherever a moment survives, and the relaxation keeps the starting symmetry unless such an order lowers it. All this is at 0 K, for perfectly ordered crystals, without zero-point energy, spin–orbit coupling, a Hubbard U or long-range dispersion forces. Here r²SCAN relaxes each crystal first and searches its magnetic orders. PBE0 then relaxes it again on a coarser k-mesh, and its energy is corrected to the usual mesh by the change that r²SCAN shows between the two. In HSE06, where we tested it, that leaves an error of about 2 meV per atom in an insulator, and up to 20 in a metal. Where both functionals give a crystal no moments and a gap of over 0.15 eV, and r²SCAN shows that the coarser mesh displaces its structure, that is corrected in the same way."}, "values": {"volume_Å3_per_atom": 10.53, "density_g_per_cm3": 3.58, "formation_energy_eV_per_atom": -2.674, "band_gap_eV": 5.62, "least_direct_gap_eV": 5.77, "magnetic_order": "ferromagnetic", "net_spin_moment_μB_per_formula_unit": 3.0, "largest_atomic_spin_moment_μB": 2.43}, "structure": {"cell": {"a": 9.6, "b": 8.717, "c": 5.287, "beta": 107.85}, "sites": [["Na", "4e", 0, 0.2017, 0.25], ["Cr", "4e", 0, 0.5927, 0.25], ["Si", "8f", 0.2077, 0.0914, 0.7658], ["O", "8f", 0.1136, 0.4211, 0.1363], ["O", "8f", 0.1389, 0.2583, 0.6982], ["O", "8f", 0.1477, 0.0077, 0.9888]], "relaxed_in": "PBE0", "starting_structure": "a measured one from the Crystallography Open Database", "before_relaxation": {"space_group": "C2/c", "cell": {"a": 9.572, "b": 8.709, "c": 5.268, "beta": 107.5}, "sites": [["Na", "4e", 0, 0.2001, 0.25], ["Cr", "4e", 0, 0.5923, 0.25], ["Si", "8f", 0.2074, 0.0918, 0.7657], ["O", "8f", 0.1137, 0.4216, 0.1366], ["O", "8f", 0.1395, 0.2589, 0.6967], ["O", "8f", 0.1471, 0.0095, 0.9908]]}}, "measured": ["Measured at an unlisted temperature: a = 9.572 Å, b = 8.709 Å, c = 5.268 Å and β = 107.50° (Origlieri et al., American Mineralogist 88, 1025, 2003; COD 9003044). The relaxed volume is 0.6% larger. In the measured cell, the relaxed fractional coordinates put every atom within 0.03 Å of its measured place."], "notes_on_the_results": {"notes": ["Relaxed NaCrSi₂O₆: space group C2/c, 20 atoms in the primitive cell, 10.53 Å³ per atom, 3.58 g/cm³", "Neighbours: Na has 8 O (6 at 2.37 to 2.42 and 2 at 2.82 Å). Cr has 6 O (2 at 1.94, 2 at 2.00 and 2 at 2.05 Å) [CrO₆ octahedron, angles 80 to 96°]. Si has 4 O (1 at 1.59, 1 at 1.63 and 2 at 1.64 Å) [SiO₄ tetrahedron, angles 106 to 117°]. O1 has 1 Si at 1.64 Å, 2 Cr at 2.00 and 2.05 Å and 1 Na at 2.37 Å. O2 has 1 Si at 1.59 Å, 1 Cr at 1.94 Å (Si–O–Cr 147°) and 1 Na at 2.39 Å. O3 has 2 Si at 1.63 and 1.64 Å (141° apart) and 2 Na at 2.42 and 2.82 Å. The shortest Na–Si distance is 3.00 Å, Si–Si 3.09 Å, Cr–Cr 3.10 Å, Cr–Si 3.17 Å and Na–Cr 3.19 Å.", "Formation energy: −2.674 eV per atom, from bcc Na (space group Im-3m), antiferromagnetic bcc Cr (space group Im-3m), Si (space group Fd-3m) and O₂ molecules.", "Magnetism: undecided, since PBE0 can't rank its best parallel and opposed orders. The results here are for the one that is ferromagnetic, with a net moment of 3.00 μB per formula unit (μ₀M = 0.332 T). The moments within atomic spheres, whose radii are about 0.4 of each atom's shortest bond and so grow with it, are Cr 2.43 μB. r²SCAN searched the magnetic orders from 11 collinear starts, and its best with opposed spins was then relaxed in PBE0 too. In PBE0 that lies 0.2 meV per Cr above parallel spins, which is too little to rank them. In r²SCAN itself, the best order with opposed spins lies 0.3 meV per Cr above parallel spins.", "r²SCAN had relaxed the crystal to 10.50 Å³ per atom.", "Band gap (PBE0): 5.62 eV, indirect, from the zone-boundary point k = (0.5, 0.5, 0) to a point near k = (0.04, 0, −0.44). Both edges belong to the majority spin. The least direct gap within one spin is 5.77 eV, at the zone-boundary point k = (0.5, 0.5, 0). On this structure r²SCAN's gap is 2.89 eV, and its least direct gap within one spin is 2.96 eV. Here k is in the reciprocal axes of the conventional cell."]}, "run_times": {"this_calculation": ["r²SCAN single point, 7 runs (20 atoms): from 4 s (32 k-points, light settings) to 13 s (32 k-points, spin-polarised) on 4 vCPUs, summing to 51 s.", "r²SCAN single point, 14 runs (spin-polarised): from 5 s (40 atoms, 16 k-points, light settings) to 26 s (20 atoms, 224 k-points) on 16 vCPUs, summing to 2.7 min.", "r²SCAN relaxation (20 atoms, 45 k-points, spin-polarised, 6 steps): 8 s on 16 vCPUs (AMD EPYC).", "PBE0 single point, 2 runs (spin-polarised): 26 s (20 atoms, 32 k-points) and 46 s (40 atoms, 16 k-points) on 16 vCPUs (AMD EPYC).", "PBEsol+U single point, 2 runs (spin-polarised): 11 s (20 atoms, 12 k-points) and 20 s (40 atoms, 6 k-points) on 4 vCPUs (Intel Xeon).", "PBE0 single point, 2 runs (spin-polarised): 1.7 min (20 atoms, 32 k-points) and 5.2 min (40 atoms, 16 k-points) on 16 vCPUs (AMD EPYC).", "PBE0 relaxation, 2 runs (spin-polarised, 5 steps): 1.8 min (20 atoms, 32 k-points) and 3.1 min (40 atoms, 16 k-points) on 16 vCPUs.", "r²SCAN single point with band energies, 3 runs (20 atoms, 175 k-points, spin-polarised): from 13 s (bands at 49 k-points) to 26 s (bands at 68 k-points) on 16 vCPUs, summing to 62 s.", "PBE0 single point with band energies (20 atoms, 36 k-points, bands at 2 k-points, spin-polarised): 47 s on 16 vCPUs (AMD EPYC).", "Together these used 4.8 vCPU-hours."]}}